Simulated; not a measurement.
{"material": "amorphous Nd₀.₇Al₀.₃O₁.₀₉N₀.₂₇ on InGaSb₂", "family": "amorphous insulators on silicon, germanium and other cubic channels", "design": {"channel": "InGaSb2", "host": "Nd", "guest": "Al", "share": 0.3, "nitrogen": 0.2}, "what": "one periodic stack of amorphous Nd₀.₇Al₀.₃O₁.₀₉N₀.₂₇ and InGaSb₂(001), with two interfaces", "formula": "Al21Ga24In24Nd49N22O84Sb40", "method": "A stack is periodic, with two abrupt interfaces on InGaSb₂(001), and has no native oxide, interlayer, hydrogen or fixed charge. Both of the channel's faces end in Ga and In. The insulator has just enough extra anions to take the electrons of the faces' cut bonds. The channel is an unstrained, ordered cell of eight atoms, and not a random alloy. The insulator was melted and quenched between the faces by the learned potential PET-MAD, with every mass set to 25 u, under restraints that keep the channel whole, its back bonds free of anions, the anions apart and the film unpolarised. Then r²SCAN relaxed it for up to about eight steps at one k-point, with the channel's inner planes held, and lined up the two sides by the potentials at their atoms. The insulator's edges are medians over 6 cells of the glass alone, which PET-MAD quenched and r²SCAN relaxed. They are from PBE0 with 1/ε∞ of exact exchange, in one snapshot of PET-MAD's zero-point and 300 K vibrations. The channel's edges are HSE06's at r²SCAN's lattice, with the valence edge raised as spin–orbit coupling raises r²SCAN's. The code is our DFT code, but for the channel's lattice and spin–orbit shift and the glass's ε∞, which are VASP's.", "check_against_measurements": {"summary": "This method failed its check, against internal photoemission from one group on 12 channels and photoemission from seven groups on silicon. Between channels, a change in the insulator's conduction edge over the channel's valence edge was 0.68 eV off (root mean square), where 0.5 was allowed and predicting no change gives 0.70. A change of insulator was 0.69 eV off for electrons, against 0.64, and 0.87 for holes, against 0.92. Without silica, both were about twice as far off as predicting no change. Against internal photoemission, the conduction edges of insulators other than silica lay 0.5 eV too low on silicon, on average, and 0.5 eV too high on germanium. Barriers for holes were 0.7 eV too high on average, and Al₂O₃'s and HfO₂'s on silicon 0.9 to 2.3 eV too high. Nine of the alloy channels weren't compared, SiGe among them. The channel's gap, which the barrier for electrons subtracts, is unchecked, as are the density, the permittivity and the bonds.", "properties": {}}, "known_limit": "Where our DFT code holds a lanthanide's 4f shell in the core, it uses pslibrary's PAW files with an added f projector. That projector was set by agreement with VASP, so a repeat in VASP isn't wholly independent.", "caveats": ["The potential feels no long-range field, and it sets where the ions near the interface end up, and so the interface's dipole. Melting eight pairs again in r²SCAN moved their mean barriers by up to 0.7 eV, and the standard errors leave that out.", "A stack has a gap if r²SCAN gives it over 0.3 eV at its one k-point. The others are averaged in, and the mean is unsound if they are the majority.", "The learned potential treated Nd as La. DFT has Nd with its 4f shell in the core, so the edges leave out any 4f levels.", "By our own rule, a cell is partly crystallised if its cations' strongest Bragg peak is over half a perfect crystal's. Glassy ones have 0.15 to 0.4 of it, and some lie between.", "The hybrid's gaps of these glasses can miss those of real films by about 2 eV either way. Silica's is 9.9 eV against a measured 8.9 (Afanas'ev and Stesmans, 2000)."], "caution": "Some of these results are doubtful; see the notes after them.", "this_stack": {"electron_barrier_ev": 2.705, "hole_barrier_ev": 1.139, "r2scan_gap_at_one_k_point_ev": 0.013}, "mean_of_all_stacks": {"electron_barrier_ev": 2.361, "hole_barrier_ev": 1.483, "percent_with_a_gap": 70.0}, "partly_crystallised": false, "strongest_bragg_peak_of_the_cations": 0.125, "mean_atom_of_the_channel_faces": {"bonds_to_insulator_anions": 1.875, "bonds_to_insulator_cations": 0.125, "bonds_along_the_face": 0.0, "share_with_under_four_bonds": 0.125}, "largest_force_left_ev_angstrom": 0.436, "quench_ps": 13.8, "structure_from_learned_potential": {"lattice_angstrom": [[12.697, 0.0, 0.0], [0.0, 12.697, 0.0], [0.0, 0.0, 36.039]], "sites_fractional": [["Ga", 0.0641, 0.0231, 0.4438], ["In", 0.2565, 0.2477, 0.4373], ["Ga", 0.9756, 0.4601, 0.4436], ["In", 0.2638, 0.7981, 0.447], ["Ga", 0.4513, 0.9702, 0.4271], ["In", 0.7723, 0.2722, 0.4423], ["Ga", 0.52, 0.5172, 0.4455], ["In", 0.8228, 0.8556, 0.4423], ["Sb", 0.1099, 0.3674, 0.394], ["Sb", 0.389, 0.1373, 0.3918], ["Sb", 0.1202, 0.8749, 0.3946], ["Sb", 0.3832, 0.6351, 0.4016], ["Sb", 0.6201, 0.3798, 0.399], ["Sb", 0.8911, 0.1182, 0.4027], ["Sb", 0.6171, 0.8678, 0.398], ["Sb", 0.8855, 0.6339, 0.4036], ["Ga", 0.9935, 0.2424, 0.3526], ["In", 0.2511, 0.0026, 0.3515], ["Ga", 0.9974, 0.7441, 0.3535], ["In", 0.2501, 0.5028, 0.3549], ["Ga", 0.5114, 0.2605, 0.3511], ["In", 0.7515, 0.0031, 0.3547], ["Ga", 0.499, 0.7477, 0.3524], ["In", 0.7569, 0.5079, 0.3553], ["Sb", 0.1164, 0.125, 0.3083], ["Sb", 0.3836, 0.375, 0.3083], ["Sb", 0.1164, 0.625, 0.3083], ["Sb", 0.3836, 0.875, 0.3083], ["Sb", 0.6164, 0.125, 0.3083], ["Sb", 0.8836, 0.375, 0.3083], ["Sb", 0.6164, 0.625, 0.3083], ["Sb", 0.8836, 0.875, 0.3083], ["Ga", 0.0, 0.0, 0.2642], ["In", 0.25, 0.25, 0.2642], ["Ga", 0.0, 0.5, 0.2642], ["In", 0.25, 0.75, 0.2642], ["Ga", 0.5, 0.0, 0.2642], ["In", 0.75, 0.25, 0.2642], ["Ga", 0.5, 0.5, 0.2642], ["In", 0.75, 0.75, 0.2642], ["Sb", 0.1164, 0.375, 0.2202], ["Sb", 0.3836, 0.125, 0.2202], ["Sb", 0.1164, 0.875, 0.2202], ["Sb", 0.3836, 0.625, 0.2202], ["Sb", 0.6164, 0.375, 0.2202], ["Sb", 0.8836, 0.125, 0.2202], ["Sb", 0.6164, 0.875, 0.2202], ["Sb", 0.8836, 0.625, 0.2202], ["Ga", 0.0, 0.25, 0.1762], ["In", 0.25, 0.0, 0.1762], ["Ga", 0.0, 0.75, 0.1762], ["In", 0.25, 0.5, 0.1762], ["Ga", 0.5, 0.25, 0.1762], ["In", 0.75, 0.0, 0.1762], ["Ga", 0.5, 0.75, 0.1762], ["In", 0.75, 0.5, 0.1762], ["Sb", 0.1164, 0.125, 0.1321], ["Sb", 0.3836, 0.375, 0.1321], ["Sb", 0.1164, 0.625, 0.1321], ["Sb", 0.3836, 0.875, 0.1321], ["Sb", 0.6164, 0.125, 0.1321], ["Sb", 0.8836, 0.375, 0.1321], ["Sb", 0.6164, 0.625, 0.1321], ["Sb", 0.8836, 0.875, 0.1321], ["Ga", 0.9993, 0.0063, 0.0861], ["In", 0.2591, 0.2423, 0.0897], ["Ga", 0.9985, 0.5035, 0.0894], ["In", 0.2426, 0.753, 0.0876], ["Ga", 0.5181, 0.9846, 0.0909], ["In", 0.7471, 0.2511, 0.0844], ["Ga", 0.5116, 0.492, 0.0879], ["In", 0.7529, 0.7465, 0.0865], ["Sb", 0.1285, 0.3904, 0.0467], ["Sb", 0.4186, 0.1152, 0.0465], ["Sb", 0.1155, 0.8786, 0.0403], ["Sb", 0.387, 0.6182, 0.0485], ["Sb", 0.6228, 0.3841, 0.0349], ["Sb", 0.8847, 0.1299, 0.039], ["Sb", 0.626, 0.8744, 0.0402], ["Sb", 0.8933, 0.6285, 0.0414], ["Ga", 0.9747, 0.295, 0.0003], ["In", 0.3061, 0.9499, 0.0081], ["Ga", 0.9805, 0.7791, 0.9919], ["In", 0.3059, 0.4848, 0.9955], ["Ga", 0.4999, 0.2673, 0.9892], ["In", 0.7855, 0.9761, 0.9928], ["Ga", 0.4889, 0.743, 0.004], ["In", 0.7892, 0.4881, 0.9916], ["Nd", 0.8308, 0.9608, 0.6582], ["N", 0.1511, 0.1311, 0.4597], ["O", 0.9004, 0.7643, 0.693], ["Nd", 0.4256, 0.0475, 0.6998], ["O", 0.0731, 0.3204, 0.7931], ["N", 0.486, 0.9528, 0.7524], ["O", 0.1771, 0.843, 0.7777], ["O", 0.4457, 0.4753, 0.4869], ["O", 0.1742, 0.4048, 0.5999], ["O", 0.5221, 0.2523, 0.8641], ["O", 0.1103, 0.2861, 0.7123], ["O", 0.083, 0.2346, 0.9688], ["Nd", 0.5993, 0.5699, 0.913], ["O", 0.9189, 0.6259, 0.5356], ["O", 0.864, 0.2769, 0.8461], ["O", 0.6984, 0.4134, 0.6192], ["O", 0.3791, 0.8447, 0.6106], ["O", 0.3922, 0.8376, 0.9765], ["Nd", 0.5365, 0.8996, 0.8401], ["O", 0.7028, 0.3205, 0.6995], ["Nd", 0.0477, 0.5021, 0.5626], ["Al", 0.7437, 0.1866, 0.7067], ["O", 0.009, 0.2167, 0.6448], ["O", 0.1974, 0.7314, 0.4939], ["N", 0.8658, 0.3888, 0.4701], ["Nd", 0.7997, 0.2936, 0.5356], ["Al", 0.6054, 0.1109, 0.9208], ["O", 0.3667, 0.9468, 0.8285], ["O", 0.855, 0.7017, 0.85], ["Nd", 0.9292, 0.3589, 0.7488], ["Al", 0.2329, 0.0577, 0.9174], ["Nd", 0.2706, 0.7626, 0.6567], ["O", 0.6047, 0.1198, 0.7011], ["O", 0.2781, 0.0872, 0.6547], ["Al", 0.7243, 0.834, 0.5445], ["Al", 0.0903, 0.9287, 0.5979], ["Nd", 0.7938, 0.5745, 0.4921], ["O", 0.07, 0.9459, 0.4882], ["Nd", 0.9239, 0.6372, 0.7529], ["Nd", 0.6636, 0.9716, 0.751], ["O", 0.531, 0.0233, 0.6365], ["Al", 0.1524, 0.7052, 0.7701], ["Nd", 0.0788, 0.2863, 0.4947], ["O", 0.2325, 0.9229, 0.9026], ["Nd", 0.5825, 0.8654, 0.9352], ["Nd", 0.8614, 0.7156, 0.9187], ["Al", 0.0304, 0.1858, 0.6919], ["O", 0.7234, 0.4716, 0.5368], ["O", 0.0679, 0.4827, 0.4836], ["O", 0.6625, 0.3958, 0.9079], ["O", 0.6392, 0.5937, 0.8482], ["N", 0.0604, 0.6416, 0.8036], ["O", 0.4494, 0.7875, 0.8947], ["Nd", 0.2677, 0.37, 0.9065], ["Nd", 0.3586, 0.8225, 0.7513], ["O", 0.4806, 0.4784, 0.6622], ["N", 0.3835, 0.9051, 0.4656], ["Al", 0.7144, 0.7106, 0.8484], ["O", 0.4015, 0.2549, 0.7974], ["O", 0.9177, 0.4977, 0.6113], ["Nd", 0.0235, 0.9163, 0.9164], ["O", 0.2048, 0.1159, 0.8177], ["N", 0.0389, 0.7104, 0.9489], ["O", 0.9394, 0.0722, 0.7931], ["O", 0.8848, 0.4499, 0.6881], ["O", 0.09, 0.0619, 0.7022], ["Nd", 0.1258, 0.2228, 0.5952], ["O", 0.4332, 0.6962, 0.5263], ["O", 0.6809, 0.8011, 0.8144], ["O", 0.9545, 0.968, 0.5996], ["O", 0.5474, 0.6891, 0.9616], ["Al", 0.5462, 0.3186, 0.9072], ["Nd", 0.2379, 0.2064, 0.9962], ["O", 0.6343, 0.2545, 0.5639], ["N", 0.8493, 0.9774, 0.7227], ["O", 0.317, 0.2258, 0.5987], ["Nd", 0.6705, 0.5322, 0.7837], ["O", 0.8712, 0.9897, 0.8867], ["N", 0.8986, 0.2004, 0.7128], ["O", 0.8409, 0.4937, 0.777], ["Nd", 0.8541, 0.3237, 0.6465], ["N", 0.2301, 0.5209, 0.946], ["O", 0.5617, 0.6313, 0.6054], ["O", 0.1201, 0.6122, 0.6231], ["Al", 0.463, 0.5354, 0.6178], ["N", 0.3865, 0.2234, 0.7135], ["O", 0.5321, 0.0139, 0.8948], ["Nd", 0.363, 0.0413, 0.5994], ["O", 0.253, 0.4103, 0.7512], ["Al", 0.037, 0.2005, 0.9247], ["O", 0.2955, 0.1697, 0.8997], ["O", 0.5456, 0.247, 0.6353], ["Nd", 0.7019, 0.2097, 0.8248], ["Al", 0.9824, 0.7401, 0.828], ["N", 0.2401, 0.4643, 0.6751], ["O", 0.179, 0.0227, 0.5784], ["N", 0.6171, 0.3629, 0.7995], ["N", 0.9151, 0.3971, 0.9692], ["O", 0.6869, 0.7625, 0.8944], ["O", 0.691, 0.7009, 0.5358], ["Nd", 0.2286, 0.0367, 0.5109], ["Nd", 0.3675, 0.3104, 0.6544], ["N", 0.701, 0.0204, 0.9451], ["O", 0.6147, 0.6074, 0.4693], ["N", 0.4772, 0.423, 0.5836], ["Nd", 0.014, 0.8891, 0.7331], ["Al", 0.2184, 0.5118, 0.6279], ["N", 0.3887, 0.7173, 0.6991], ["O", 0.2706, 0.9196, 0.7026], ["Nd", 0.8326, 0.337, 0.9052], ["Al", 0.6089, 0.1329, 0.6511], ["Nd", 0.8431, 0.9326, 0.8269], ["Nd", 0.2812, 0.7138, 0.5606], ["Nd", 0.3859, 0.1296, 0.8457], ["Nd", 0.4621, 0.4001, 0.8315], ["N", 0.8766, 0.8579, 0.9668], ["O", 0.3327, 0.5921, 0.6147], ["N", 0.5369, 0.2195, 0.9437], ["Nd", 0.0627, 0.5409, 0.9698], ["O", 0.7501, 0.1378, 0.6547], ["Al", 0.7653, 0.7288, 0.6893], ["Nd", 0.9781, 0.5932, 0.6632], ["Nd", 0.5748, 0.8266, 0.6252], ["O", 0.0979, 0.0867, 0.9067], ["O", 0.0624, 0.3034, 0.8938], ["O", 0.2765, 0.4175, 0.8479], ["N", 0.7321, 0.1557, 0.7589], ["N", 0.0264, 0.8455, 0.8593], ["Al", 0.1588, 0.4187, 0.7132], ["O", 0.6349, 0.9057, 0.5149], ["O", 0.8565, 0.8756, 0.5331], ["Al", 0.8446, 0.9747, 0.5693], ["Nd", 0.375, 0.5433, 0.7181], ["O", 0.4559, 0.4271, 0.9011], ["Al", 0.8693, 0.1003, 0.7508], ["O", 0.7323, 0.6421, 0.7259], ["O", 0.6693, 0.0158, 0.8199], ["Nd", 0.018, 0.7889, 0.5169], ["O", 0.713, 0.1698, 0.8937], ["O", 0.1881, 0.1986, 0.5351], ["O", 0.1291, 0.9091, 0.6449], ["Nd", 0.2498, 0.2276, 0.7598], ["Nd", 0.6258, 0.0909, 0.5329], ["O", 0.3611, 0.3299, 0.9815], ["Nd", 0.5364, 0.7824, 0.4863], ["O", 0.6912, 0.8421, 0.6769], ["Nd", 0.5411, 0.5457, 0.5369], ["Nd", 0.7629, 0.5838, 0.5908], ["Nd", 0.5506, 0.2819, 0.7444], ["O", 0.1144, 0.816, 0.5692], ["Nd", 0.3637, 0.2905, 0.5411], ["Al", 0.8037, 0.0797, 0.9144], ["O", 0.2183, 0.5569, 0.5417], ["Nd", 0.3071, 0.7648, 0.9234], ["O", 0.0867, 0.7165, 0.7262], ["O", 0.0543, 0.4934, 0.7333], ["O", 0.7747, 0.5715, 0.9394], ["O", 0.9025, 0.1705, 0.9286], ["Nd", 0.1635, 0.4845, 0.8021], ["Nd", 0.2517, 0.5262, 0.4816], ["Al", 0.5886, 0.3382, 0.6001], ["O", 0.2735, 0.6362, 0.7708], ["O", 0.7056, 0.2019, 0.4898], ["O", 0.7715, 0.6393, 0.6512], ["O", 0.2496, 0.0513, 0.9655], ["N", 0.258, 0.343, 0.4845], ["Al", 0.188, 0.0014, 0.6752], ["O", 0.4161, 0.1078, 0.5385], ["O", 0.9293, 0.809, 0.7863], ["Nd", 0.1847, 0.936, 0.8316], ["N", 0.724, 0.8985, 0.5917], ["Nd", 0.0312, 0.2026, 0.8361], ["Nd", 0.6603, 0.4942, 0.6834], ["O", 0.8041, 0.0996, 0.5536], ["O", 0.9922, 0.3192, 0.5525], ["O", 0.5472, 0.4766, 0.7365]]}, "structure_after_r2scan": {"lattice_angstrom": [[12.697, 0.0, 0.0], [0.0, 12.697, 0.0], [0.0, 0.0, 36.039]], "sites_fractional": [["Ga", 0.061, 0.0199, 0.4448], ["In", 0.2562, 0.2433, 0.4404], ["Ga", 0.9714, 0.4531, 0.446], ["In", 0.2608, 0.7905, 0.4469], ["Ga", 0.4494, 0.9621, 0.4274], ["In", 0.7681, 0.2695, 0.4419], ["Ga", 0.5102, 0.5179, 0.4444], ["In", 0.8193, 0.8875, 0.4607], ["Sb", 0.1088, 0.3662, 0.3951], ["Sb", 0.3876, 0.134, 0.3931], ["Sb", 0.1172, 0.8731, 0.395], ["Sb", 0.3778, 0.6327, 0.4007], ["Sb", 0.6144, 0.3783, 0.3995], ["Sb", 0.8893, 0.119, 0.402], ["Sb", 0.6187, 0.8617, 0.3999], ["Sb", 0.887, 0.6237, 0.4037], ["Ga", 0.9941, 0.2418, 0.3528], ["In", 0.2495, 0.0006, 0.3522], ["Ga", 0.9954, 0.7423, 0.3541], ["In", 0.2475, 0.5004, 0.3549], ["Ga", 0.5088, 0.2579, 0.3514], ["In", 0.7486, 0.9994, 0.3559], ["Ga", 0.4987, 0.749, 0.3535], ["In", 0.7536, 0.5044, 0.356], ["Sb", 0.1164, 0.125, 0.3083], ["Sb", 0.3836, 0.375, 0.3083], ["Sb", 0.1164, 0.625, 0.3083], ["Sb", 0.3836, 0.875, 0.3083], ["Sb", 0.6164, 0.125, 0.3083], ["Sb", 0.8836, 0.375, 0.3083], ["Sb", 0.6164, 0.625, 0.3083], ["Sb", 0.8836, 0.875, 0.3083], ["Ga", 0.0, 0.0, 0.2642], ["In", 0.25, 0.25, 0.2642], ["Ga", 0.0, 0.5, 0.2642], ["In", 0.25, 0.75, 0.2642], ["Ga", 0.5, 0.0, 0.2642], ["In", 0.75, 0.25, 0.2642], ["Ga", 0.5, 0.5, 0.2642], ["In", 0.75, 0.75, 0.2642], ["Sb", 0.1164, 0.375, 0.2202], ["Sb", 0.3836, 0.125, 0.2202], ["Sb", 0.1164, 0.875, 0.2202], ["Sb", 0.3836, 0.625, 0.2202], ["Sb", 0.6164, 0.375, 0.2202], ["Sb", 0.8836, 0.125, 0.2202], ["Sb", 0.6164, 0.875, 0.2202], ["Sb", 0.8836, 0.625, 0.2202], ["Ga", 0.0, 0.25, 0.1762], ["In", 0.25, 0.0, 0.1762], ["Ga", 0.0, 0.75, 0.1762], ["In", 0.25, 0.5, 0.1762], ["Ga", 0.5, 0.25, 0.1762], ["In", 0.75, 0.0, 0.1762], ["Ga", 0.5, 0.75, 0.1762], ["In", 0.75, 0.5, 0.1762], ["Sb", 0.1164, 0.125, 0.1321], ["Sb", 0.3836, 0.375, 0.1321], ["Sb", 0.1164, 0.625, 0.1321], ["Sb", 0.3836, 0.875, 0.1321], ["Sb", 0.6164, 0.125, 0.1321], ["Sb", 0.8836, 0.375, 0.1321], ["Sb", 0.6164, 0.625, 0.1321], ["Sb", 0.8836, 0.875, 0.1321], ["Ga", 0.9968, 0.0082, 0.0848], ["In", 0.253, 0.2456, 0.0863], ["Ga", 0.9987, 0.504, 0.0877], ["In", 0.2436, 0.751, 0.0881], ["Ga", 0.51, 0.9924, 0.0888], ["In", 0.748, 0.2493, 0.0837], ["Ga", 0.5096, 0.4935, 0.0873], ["In", 0.7516, 0.7468, 0.0858], ["Sb", 0.1181, 0.3835, 0.0423], ["Sb", 0.4035, 0.1212, 0.0426], ["Sb", 0.1083, 0.8679, 0.0416], ["Sb", 0.3817, 0.6165, 0.0474], ["Sb", 0.6199, 0.3831, 0.0353], ["Sb", 0.878, 0.1268, 0.0367], ["Sb", 0.6133, 0.8683, 0.041], ["Sb", 0.8891, 0.6244, 0.04], ["Ga", 0.9702, 0.2923, 0.9965], ["In", 0.2973, 0.9419, 0.0093], ["Ga", 0.9732, 0.7783, 0.9899], ["In", 0.2816, 0.4872, 0.9967], ["Ga", 0.4909, 0.2725, 0.9893], ["In", 0.7615, 0.9701, 0.9931], ["Ga", 0.4807, 0.7378, 0.0008], ["In", 0.7828, 0.4836, 0.9887], ["Nd", 0.8117, 0.9309, 0.6554], ["N", 0.1441, 0.1296, 0.461], ["O", 0.8789, 0.753, 0.6898], ["Nd", 0.4142, 0.0326, 0.704], ["O", 0.0609, 0.3276, 0.7917], ["N", 0.4752, 0.9266, 0.7604], ["O", 0.1652, 0.8407, 0.7753], ["O", 0.4357, 0.4738, 0.4852], ["O", 0.1394, 0.4152, 0.601], ["O", 0.5129, 0.2494, 0.8666], ["O", 0.1003, 0.2697, 0.7128], ["O", 0.0725, 0.2232, 0.966], ["Nd", 0.5975, 0.5684, 0.9098], ["O", 0.9238, 0.6257, 0.522], ["O", 0.839, 0.2595, 0.8428], ["O", 0.693, 0.3939, 0.6175], ["O", 0.3685, 0.8286, 0.6076], ["O", 0.3812, 0.831, 0.9745], ["Nd", 0.5175, 0.9037, 0.8321], ["O", 0.6861, 0.292, 0.6956], ["Nd", 0.0299, 0.4982, 0.5563], ["Al", 0.7269, 0.1578, 0.7058], ["O", 0.9963, 0.2034, 0.6451], ["O", 0.1954, 0.7231, 0.4938], ["N", 0.861, 0.3826, 0.472], ["Nd", 0.7906, 0.2924, 0.534], ["Al", 0.5858, 0.1042, 0.9201], ["O", 0.3518, 0.9701, 0.8326], ["O", 0.842, 0.7132, 0.8526], ["Nd", 0.928, 0.3573, 0.7426], ["Al", 0.2105, 0.0382, 0.9186], ["Nd", 0.2579, 0.7481, 0.6541], ["O", 0.5903, 0.0929, 0.7003], ["O", 0.278, 0.0738, 0.6582], ["Al", 0.7155, 0.818, 0.5445], ["Al", 0.0864, 0.9097, 0.5964], ["Nd", 0.7814, 0.5677, 0.491], ["O", 0.0632, 0.9384, 0.4878], ["Nd", 0.9068, 0.635, 0.7523], ["Nd", 0.653, 0.9558, 0.7518], ["O", 0.5132, 0.0001, 0.6364], ["Al", 0.1338, 0.7037, 0.7698], ["Nd", 0.0753, 0.2777, 0.4966], ["O", 0.2116, 0.9089, 0.9006], ["Nd", 0.5447, 0.8602, 0.928], ["Nd", 0.8224, 0.7375, 0.9224], ["Al", 0.019, 0.1692, 0.6921], ["O", 0.7142, 0.462, 0.5358], ["O", 0.0683, 0.4673, 0.4846], ["O", 0.6623, 0.3932, 0.9102], ["O", 0.6363, 0.5862, 0.8441], ["N", 0.0443, 0.6351, 0.803], ["O", 0.4221, 0.7817, 0.8895], ["Nd", 0.2832, 0.4025, 0.9073], ["Nd", 0.3429, 0.7972, 0.7464], ["O", 0.477, 0.4603, 0.6597], ["N", 0.3805, 0.8966, 0.4656], ["Al", 0.7013, 0.7091, 0.846], ["O", 0.3715, 0.2523, 0.8059], ["O", 0.9139, 0.5313, 0.605], ["Nd", 0.0114, 0.8986, 0.9106], ["O", 0.1795, 0.1188, 0.8197], ["N", 0.0195, 0.7145, 0.9438], ["O", 0.922, 0.063, 0.7933], ["O", 0.857, 0.4328, 0.683], ["O", 0.077, 0.0425, 0.7008], ["Nd", 0.1094, 0.2404, 0.5968], ["O", 0.4266, 0.6851, 0.5252], ["O", 0.6714, 0.8008, 0.812], ["O", 0.9488, 0.945, 0.5976], ["O", 0.5362, 0.687, 0.9578], ["Al", 0.5455, 0.3191, 0.9083], ["Nd", 0.2449, 0.2006, 0.9776], ["O", 0.6307, 0.2404, 0.5626], ["N", 0.8285, 0.9732, 0.7221], ["O", 0.2934, 0.2205, 0.6027], ["Nd", 0.6654, 0.513, 0.7828], ["O", 0.8412, 0.954, 0.8896], ["N", 0.885, 0.1882, 0.7127], ["O", 0.8346, 0.4806, 0.7733], ["Nd", 0.8305, 0.2885, 0.6489], ["N", 0.2227, 0.5415, 0.9442], ["O", 0.5461, 0.6176, 0.6016], ["O", 0.1286, 0.6136, 0.6409], ["Al", 0.4521, 0.518, 0.6155], ["N", 0.3793, 0.205, 0.719], ["O", 0.5063, 0.0179, 0.8918], ["Nd", 0.348, 0.0284, 0.601], ["O", 0.2408, 0.4074, 0.7494], ["Al", 0.0153, 0.1793, 0.9241], ["O", 0.2708, 0.1656, 0.912], ["O", 0.536, 0.2241, 0.6325], ["Nd", 0.6825, 0.196, 0.8245], ["Al", 0.9683, 0.7369, 0.8271], ["N", 0.2473, 0.4282, 0.6721], ["O", 0.1792, 0.996, 0.5752], ["N", 0.6041, 0.3493, 0.7986], ["N", 0.9066, 0.3929, 0.9654], ["O", 0.659, 0.754, 0.8916], ["O", 0.6869, 0.684, 0.537], ["Nd", 0.2218, 0.0361, 0.5131], ["Nd", 0.3626, 0.284, 0.6577], ["N", 0.6725, 0.0037, 0.9446], ["O", 0.6041, 0.6064, 0.4694], ["N", 0.4708, 0.4071, 0.5807], ["Nd", 0.9949, 0.8826, 0.7337], ["Al", 0.2094, 0.5028, 0.6305], ["N", 0.3775, 0.6943, 0.6969], ["O", 0.2654, 0.9027, 0.7019], ["Nd", 0.8218, 0.3059, 0.9034], ["Al", 0.594, 0.1078, 0.6498], ["Nd", 0.8292, 0.9221, 0.8268], ["Nd", 0.2795, 0.7046, 0.5602], ["Nd", 0.3632, 0.1335, 0.8545], ["Nd", 0.4561, 0.3879, 0.8314], ["N", 0.8687, 0.8626, 0.9693], ["O", 0.3227, 0.5788, 0.6132], ["N", 0.5257, 0.2185, 0.9441], ["Nd", 0.0435, 0.5443, 0.9593], ["O", 0.7362, 0.1104, 0.6538], ["Al", 0.7435, 0.7124, 0.6889], ["Nd", 0.9626, 0.5821, 0.6631], ["Nd", 0.5589, 0.8087, 0.6237], ["O", 0.0794, 0.0684, 0.9067], ["O", 0.0145, 0.2801, 0.8915], ["O", 0.2706, 0.4471, 0.8491], ["N", 0.7111, 0.1431, 0.7582], ["N", 0.0173, 0.853, 0.8513], ["Al", 0.1536, 0.4021, 0.7092], ["O", 0.6275, 0.8934, 0.5156], ["O", 0.8442, 0.8652, 0.5278], ["Al", 0.8384, 0.9581, 0.5678], ["Nd", 0.3733, 0.5201, 0.7137], ["O", 0.459, 0.4326, 0.9009], ["Al", 0.851, 0.0946, 0.7522], ["O", 0.7215, 0.629, 0.7272], ["O", 0.6584, 0.0083, 0.8182], ["Nd", 0.0246, 0.777, 0.5159], ["O", 0.6994, 0.1538, 0.8936], ["O", 0.1713, 0.1908, 0.5393], ["O", 0.1305, 0.8964, 0.6429], ["Nd", 0.2403, 0.2272, 0.7637], ["Nd", 0.6264, 0.0845, 0.5306], ["O", 0.3577, 0.3452, 0.9777], ["Nd", 0.5252, 0.7745, 0.4859], ["O", 0.6701, 0.8267, 0.6762], ["Nd", 0.5339, 0.5361, 0.5352], ["Nd", 0.7437, 0.5674, 0.5917], ["Nd", 0.5504, 0.2704, 0.7428], ["O", 0.109, 0.792, 0.5701], ["Nd", 0.3526, 0.2767, 0.5456], ["Al", 0.7822, 0.0553, 0.915], ["O", 0.2035, 0.5514, 0.5427], ["Nd", 0.2862, 0.753, 0.9233], ["O", 0.0613, 0.7145, 0.7275], ["O", 0.0423, 0.4842, 0.719], ["O", 0.7586, 0.584, 0.9422], ["O", 0.8825, 0.1431, 0.9309], ["Nd", 0.1595, 0.4858, 0.8009], ["Nd", 0.2482, 0.5176, 0.4851], ["Al", 0.5803, 0.321, 0.5986], ["O", 0.2553, 0.6345, 0.7691], ["O", 0.7052, 0.1921, 0.4886], ["O", 0.7379, 0.6227, 0.6518], ["O", 0.2304, 0.026, 0.9661], ["N", 0.2551, 0.3321, 0.4891], ["Al", 0.1823, 0.9864, 0.6753], ["O", 0.3971, 0.0981, 0.5412], ["O", 0.9069, 0.7988, 0.7843], ["Nd", 0.1741, 0.9383, 0.828], ["N", 0.7218, 0.878, 0.592], ["Nd", 0.0115, 0.2047, 0.832], ["Nd", 0.6574, 0.4742, 0.6826], ["O", 0.7944, 0.0817, 0.5528], ["O", 0.9749, 0.3173, 0.5525], ["O", 0.543, 0.4607, 0.7341]]}, "definitions": "The barrier for holes is the channel's valence edge less the insulator's, and that for electrons is the insulator's conduction edge less the channel's. By our own rule, the glass's valence edge passes over one filled level for every 20 anions, which in oxides usually puts it 0.2 to 0.7 eV under the highest, and with nitrogen can put it further. Its conduction edge passes over up to as many empty levels that are spread over fewer than ten atoms.", "notes_on_the_results": {"caveats": ["The channel has next to no gap in this calculation, and any that the real one has would lower the barrier for electrons."]}, "run_times": ["r²SCAN and HSE06 on the channel's crystal in our DFT code (8 atoms): 296 s on 16 vCPUs (Intel Xeon).", "melt, quench and vibrations of the glass with PET-MAD, 6 runs (104 atoms): 889 to 1,628 s each on 4 vCPUs (Intel Xeon).", "r²SCAN relaxation of the glass in our DFT code, 6 runs (104 atoms): 188 to 490 s each on 16 vCPUs (AMD EPYC).", "levels of the glass in our DFT code, once with HSE06 and twice with dielectric-dependent PBE0, 6 runs (104 atoms): 251 to 477 s each on 16 vCPUs (AMD EPYC).", "melt and quench of the insulator on the channel with PET-MAD, 10 runs (264 atoms): 1,283 to 1,765 s each on 16 vCPUs (AMD EPYC).", "r²SCAN relaxation of the stack in our DFT code, 10 runs (264 atoms): 580 to 1,126 s each on 16 vCPUs (AMD EPYC, Intel Xeon)."]}